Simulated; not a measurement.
{"property": "adsorption energy", "adsorbate": "GaMe3", "adsorbate_name": "trimethylgallium", "adsorbate_formula": "C3H9Ga", "surface": "bare bixbyite Y₂O₃(111)", "series": ["Adsorption of the compounds MMe3 on bare bixbyite Y₂O₃(111), changing the central atom M", "Adsorption of GaMe3 on bare oxides, changing the oxide", "Adsorption of GaMe3 on bixbyite Y₂O₃(111), changing how the surface is ended"], "definition": "The energy of the slab with one adsorbate, less those of the relaxed clean slab and the free adsorbate, so that a negative one means binding. It has no zero-point, thermal or spin–orbit term.", "method": "Plane-wave PAW DFT, with a dipole correction and Gaussian smearing of 0.01 eV, extrapolated to none. r²SCAN+rVV10 relaxed the slabs at a cutoff of 570 eV with the Γ point. rev-vdW-DF2, RPBE-D3, HSE06-D3 and ωB97M-V are self-consistent single points on those structures, at 510 eV (570 for ωB97M-V). D3 is the dftd3 library's, with zero damping for RPBE and Becke–Johnson damping for HSE06. The free adsorbate is in a box, at Γ, relaxed from a conformer that the learned potential OrbMol chose. The DFT code's cutoffs are the middle of a smooth edge, and its single points have its search for lower electronic states. The slab's runs have no spin, and that with the adsorbate was tested for a magnetic state.", "slab": "The slab was cut from the bulk crystal, with 3 trilayers, of which the lowest is held. Its back is bare and relaxed. Its cell has 72 O and 48 Y, and one adsorbate on one side, which is 0.52 per nm².", "search": "The learned potential PET-MAD with D3 and another learned potential proposed poses from 240 starts and 48 further moves. DFT took a few steps in 10 trials, and went on to relax 3. The search was for the whole molecule, and didn't look for its reactions, whose products may lie much lower. Starts were put in contact, so a barrier may lie between the gas and a structure here.", "known_errors": "Against 25 measured energies of small molecules on bare MgO, TiO₂ and ZnO, r²SCAN+rVV10 passed our check. It missed them by 0.12 eV on average (20% of their mean), always binding too strongly, and changes between like cases by 0.08 eV (23%). The other methods' errors in the energies were 9% in rev-vdW-DF2, 17% in RPBE-D3, 24% in HSE06-D3 and 19% in ωB97M-V. None of those adsorbates had Ga, so this case counts as unchecked. In 76 adsorptions of molecules on silicon and, less often, its oxide and nitride, mostly weak ones, the mean differences from our values corrected to CCSD(T) were 8% (0.05 eV) for r²SCAN+rVV10, 10% for rev-vdW-DF2, 12% for ωB97M-V, 15% for RPBE-D3 and 17% for HSE06-D3. In 70 random cases, two searches that were at least as thorough as this one differed by over 0.05 eV in five (by up to 1.2 eV, or about 50%), and in a sixth only one of them found a minimum with the molecule whole. So a lower structure is missed in a few per cent or more. In 25 cases, 1.3 to 2 times the area moved the energy by 0.02 eV on average (1%), and 0.19 at most. In 27 cases on nine crystalline faces, a slab half as thick again moved it by 0.01 eV on average (1%) and 0.08 at most, but on rutile TiO₂(110) the thickness moved it by up to 0.3 eV (12%).", "adsorption_energy_eV": {"r²SCAN+rVV10": -2.19, "rev-vdW-DF2": -1.82, "RPBE-D3": -1.71, "HSE06-D3": -2.32, "ωB97M-V": -2.19}, "agreement": "The 5 functionals agree on the sign. They span 0.61 eV, or 28% of r²SCAN+rVV10's value.", "log10_of_the_desorption_rate_per_s": {"about": "Only an estimate, which takes the binding energy for the barrier. Its prefactor of 1e16 per second is assumed, and could be off by two or three powers of ten. Each 0.1 eV of error in the energy is about another, and r²SCAN+rVV10 mostly binds too strongly, so the true rate is probably higher, and may lie outside the range. A reaction may come first.", "150 °C": {"r²SCAN+rVV10": -10, "range_over_the_functionals": [-12, -4]}, "300 °C": {"r²SCAN+rVV10": -3, "range_over_the_functionals": [-4, 1]}}, "in_r²SCAN+rVV10": {"geometry": {"about": "A bond here is a distance within 0.4 Å of the sum of two covalent radii, or 0.3 Å with H.", "binding": "Its Ga is bonded to 1 O of the surface; 2 of its C are each bonded to 1 Y of the surface.", "bonds_to_the_surface": {"adsorbate Ga (which had bonds to 3 C) to surface O (which had bonds to 3 Y)": {"ang": [1.94], "bond_index_ICOBI": [0.53]}, "adsorbate C (which had bonds to 1 Ga and 3 H) to surface Y (which had bonds to 5 O)": {"ang": [2.77, 2.79], "bond_index_ICOBI": [0.14, 0.13]}}, "height_of_its_lowest_Ga_over_the_outermost_O_ang": 1.48, "its_most_changed_bonds_free_and_adsorbed_ang": {"Ga–C": [[1.96, 2.046], [1.96, 2.042], [1.96, 1.96]], "C–H": [[1.09, 1.102], [1.093, 1.103], [1.092, 1.101], [1.09, 1.099]]}, "angles_free_and_adsorbed_deg": {"at its bonded Ga": [[119.9, 120.0, 120.1], [108.6, 115.2, 117.4]]}, "largest_move_in_the_slab_but_for_H_ang": {"Y": 0.1}, "shortest_distance_to_its_periodic_images_ang": 9.78}, "parts_of_the_energy_eV": {"straining_the_slab": 0.21, "straining_the_adsorbate": 0.53, "joining_the_two_in_those_shapes": -2.93}, "rVV10's_term_within_the_whole_eV": -0.4, "bader_charges_e": {"net_on_the_adsorbate's_atoms": -0.13, "at_its_closest_bonds_before_and_after": {"adsorbate Ga (which had bonds to 3 C)": [1.31, 1.43], "surface O (which had bonds to 3 Y)": [-1.46, -1.45], "adsorbate C (which had bonds to 1 Ga and 3 H)": [-0.41, -0.47], "surface Y (which had bonds to 5 O)": [2.19, 2.2]}}, "dipole_of_the_free_adsorbate_debye": 0.0, "shift_of_the_vacuum_level_on_adsorption_eV": 0.15, "other_relaxed_structures": [{"binding": "1 of its C is bonded to 1 Y of the surface; its Ga is bonded to 1 O of the surface.", "closest_bonds": ["adsorbate C (which had bonds to 1 Ga and 3 H) to surface Y (which had bonds to 5 O), 2.69 Å", "adsorbate Ga (which had bonds to 3 C) to surface O (which had bonds to 3 Y), 1.95 Å"], "energy_from_the_same_zero_eV": -2.03}], "structure": {"about": "In Å, from the slab's nearest atom, with z along the outward normal.", "cell_ang": [[14.966, 0.0, 0.0], [-7.483, 12.961, 0.0], [0.0, 0.0, 29.0]], "adsorbate": ["Ga 0.12 0.56 1.85", "C 0.01 -1.03 2.99", "H 0.80 -1.74 2.73", "H -0.94 -1.54 2.83", "H 0.10 -0.79 4.05", "C 1.91 1.55 1.90", "H 2.06 1.78 2.96", "H 1.98 2.52 1.39", "H 2.80 0.96 1.63", "C -1.38 1.94 2.02", "H -1.29 2.84 1.40", "H -2.40 1.53 1.92", "H -1.33 2.31 3.05"], "nearest_atoms_of_the_slab": ["O 0.00 0.00 0.00", "Y -1.76 1.26 -0.64", "Y 1.78 1.17 -0.86", "O -3.54 0.04 -0.11", "O 0.09 2.67 -1.04", "O 2.07 -3.10 0.37", "O 3.74 2.15 -1.06", "O -1.53 -2.83 0.05", "O -3.35 2.66 -1.28", "Y 0.19 4.90 -0.88", "Y 0.44 -2.10 -0.69", "O 2.38 -0.90 -1.40", "Y 4.24 4.36 -0.89", "Y -5.25 1.44 -0.44", "Y -3.89 4.75 -0.50", "O -1.92 5.35 -1.42", "O 2.37 5.57 -0.99", "Y 5.91 1.36 -0.67"]}}, "orbital_levels_from_the_vacuum_eV": {"about": "A thin slab's edges differ from a thick crystal's, and may be those of either face. An empty level within 1.2 eV of the vacuum is left out.", "r²SCAN+rVV10": {"clean_slab_over_the_whole_zone": {"highest_filled": -5.7, "lowest_empty": -2.19}, "free_adsorbate": {"highest_filled": -6.41}, "with_the_adsorbate_on_the_mesh": {"highest_filled": -5.86, "lowest_empty": -2.3, "shares_of_those_on_the_adsorbate": [0.0, 0.04]}}, "HSE06": {"clean_slab_over_the_whole_zone": {"highest_filled": -6.37, "lowest_empty": -1.99}, "free_adsorbate": {"highest_filled": -7.02}, "with_the_adsorbate_on_the_mesh": {"highest_filled": -6.54, "lowest_empty": -2.11, "shares_of_those_on_the_adsorbate": [0.0, 0.03]}}}, "runs_below": "They are those on the slab with its adsorbate, and any that ran out of memory. The references' had like inputs, and are left out with their warnings. The first steps were stopped after six on purpose, which the DFT code can call a failure.", "run_times": ["relaxations with a learned potential, and not DFT (133 atoms): 29 s on one shared H100.", "search for poses with the learned potential PET-MAD-S 1.6.0 and D3 (133 atoms): 1,739 s on 16 vCPUs (AMD EPYC).", "r²SCAN+rVV10 first steps from several poses in the DFT code, 3 runs (133 atoms): 371 to 751 s each on 8 vCPUs (AMD EPYC).", "r²SCAN+rVV10 relaxation, 3 runs (133 atoms): 69 to 829 s each on 8 vCPUs (AMD EPYC).", "r²SCAN+rVV10 single point, 2 runs (133 atoms): 229 to 299 s each on 16 vCPUs (AMD EPYC).", "rev-vdW-DF2 and RPBE single points (133 atoms): 95 s on 8 vCPUs (AMD EPYC).", "HSE06 single point (133 atoms): 19 s on one H200.", "ωB97M-V single point (133 atoms): 45 s on one H200."]}